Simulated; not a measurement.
{"formula": "Sr2Rh2Ga3", "space_group": "C2/m", "property": "optical response and colour of a metal", "method": {"name": "r²SCAN", "program": "dft", "known_error": "In our tests on 21 metals, its reflectance near 633 nm missed the measured one by 4 percentage points in the median, but by 19 to 28 in copper, TiN and AuAl₂, and in an earlier test by 38 in VN."}, "notes": ["The spectrum is that of independent particles, without local fields or spin–orbit coupling. The free electrons' damping isn't calculated, but taken as 0.1 eV. The transitions between bands are smeared by 0.1 eV, and their lifetimes, which would smooth peaks and dips, are left out.", "A reflectance is a flat surface's at normal incidence, and the colour is that of its mirror reflection in daylight. They and ε are means over polarisations. The film is free-standing and has that mean ε, and the sunlight is AM1.5G. The sphere is far smaller than the wavelength, and a value for a range is a mean over photon energy.", "The lowest plasmon is taken as the first energy at which ε₁ rises through zero with an ε₂ under 2, or under 5 if that zero is sharp. The strongest peak of energy loss can lie far higher. Over 8 eV ε₁ often grazes zero, so the plasmon can be many eV wide, and another zero could have counted. Its energy hasn't been tested against measurement."], "structure": {"cell": {"a": 11.119, "b": 3.984, "c": 7.661, "beta": 118.35}, "sites": [["Sr", "4i", 0.363, 0, 0.2386], ["Rh", "4i", 0.3757, 0, 0.7935], ["Ga", "2a", 0, 0, 0], ["Ga", "4i", 0.1569, 0, 0.44]], "relaxed_in": "r²SCAN", "starting_structure": "a calculated one from the Alexandria database"}, "values": {"unscreened_plasma_energy_of_free_electrons_eV": 3.37, "least_unscreened_plasma_energy_over_polarisations_eV": 2.75, "polarisation_of_plasmon_and_onset": "in the direction in which the crystal conducts best", "lowest_plasmon_eV": 12.8, "interband_onset_eV": null, "reflectance_percent": {"450 nm": 43, "550 nm": 45, "633 nm": 47, "650 nm": 48}, "permittivity_at_633_nm": {"ε1": -0.58, "ε2": 11}, "interband_ε2": {"0.5 eV": 57, "0.75 eV": 51, "1 eV": 30, "1.25 eV": 24, "1.5 eV": 16, "2 eV": 11, "3 eV": 12, "5 eV": 5.0}, "plasmonic_quality_−ε1/ε2_at_633_nm": 0.05, "colour_CIELAB": {"L*": 73, "a*": 1, "b*": 2, "C*": 2}, "sunlight_absorbed_by_an_opaque_piece_percent": 46, "daylight_through_a_10_nm_film_percent": 37, "width_of_hyperbolic_range_eV": 0.0, "absorption_of_a_small_sphere_in_water_um2_per_um3": {"400 to 700 nm": 20, "700 to 1350 nm": 7.6}, "mean_interband_ε2_from_800_to_2500_nm": 35}, "ground_state": {"method": "r²SCAN", "program": "dft", "energy_above_hull_meV_per_atom": 46, "magnetic_order": "none"}, "notes_on_the_results": {"notes": ["The free electrons' plasma energy is 3.37 eV (4.1 along b, 3.1 at 43° from c and 2.7 at 14° from a). The plasmon is given for light polarised in the direction in which the crystal conducts best. With the transitions between bands, the lowest plasmon lies at 12.80 eV, where that polarisation's ε₁ rises through zero and ε₂, with the free electrons' part, is 0.86.", "For light polarised in the direction in which the crystal conducts best, the ε₂ of the transitions between bands is already over 1 at 0.3 eV, the lowest energy that is looked at, so no onset is given. A clear window, in which it stays under 1 just above the plasmon, is looked for only where the plasmon lies under 5 eV.", "At 633 nm, by axis, ε is −8.7 + 12i along b, 0.92 + 8.8i at 3° from a and 6.0 + 13i nearly perpendicular to the ab plane. Depending on the polarisation, the reflectance runs from 36 to 64%, a contrast of 27 points by the unrounded values.", "The absorption of a small sphere of it in water has no strong, clear peak between 0.5 and 5 eV, but rises to 81 μm² per μm³ by 5 eV. The sphere's plasmon needs ε₁ near −3.5 and a small ε₂.", "From 1.39 eV to 7.86 eV, ε₁ is negative for one polarisation and positive for another, and that is the widest of several such stretches. But to count as hyperbolic it has to be larger in size than ε₂ in both, and no such range is 0.05 eV wide. Within that stretch it comes nearest at 1.84 eV, where ε is −11 + 14i along b and 6.0 + 12i nearly perpendicular to the ab plane."]}, "run_times": {"this_property": ["r²SCAN single point with independent-particle optics (7 atoms, 432 k-points, 216-point k-mesh for the optics, 111 bands, k·p interpolation between the k-points): 2.1 min on 4 vCPUs (Intel Xeon)."]}}